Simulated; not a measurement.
{"property": "capture of carriers at a defect's level", "host": "crystalline InGaZnO₄, with Ga and Zn ordered in rows", "formula": "InGaZnO4", "space_group": "P2/m", "defect": "Hf on a site of In next to a vacancy of Ga", "symbol": "Hf_In–v_Ga", "level": "(-1/-2)", "lies_on": "site 2 of In's 2 kinds (6 O at a mean 2.19 Å in the crystal)", "series": ["Capture at the levels of Hf_In–v_Ga in crystalline InGaZnO₄, with Ga and Zn ordered in rows", "Capture at the (-1/-2) level of Hf_In in crystalline InGaZnO₄, with Ga and Zn ordered in rows, alone and with a neighbouring defect", "Capture at the (-1/-2) level of v_Ga in crystalline InGaZnO₄, with Ga and Zn ordered in rows, alone and with a neighbouring defect"], "method": "Every value is calculated by DFT, and not measured, in our plane-wave PAW DFT code. Each is under its method's name: the screened hybrid HSE06; DD-r²SCAN, which is r²SCAN with a share of 1/ε∞ = 0.247 of unscreened exact exchange; the middle-range hybrid HISS; or plain r²SCAN, whose gap is too narrow. The cell has 168 sites, on r²SCAN's lattice, with one mean-value k-point and smooth cutoffs centred on 510 eV (HSE06 and HISS) and 540 eV (DD-r²SCAN and r²SCAN). Each charge's start came from a search of many sites, shapes and spins in r²SCAN and HSE06, on an earlier build. HSE06 relaxed those starts. To find two states that a downhill path joins, one charge's structure is then given the other charge and relaxed. Each method relaxed both states at those spins, and followed each along the line through the minima, with closed shells kept unpolarised. Lower electronic states were searched for at both minima's structures, and not at the other points. The points take a looser SCF tolerance than the default, which moved a test's energy by under 0.2 meV. Where the carrier leaves its orbital on the defect, the difference of the two curves is extended as a straight line. Levels have Kumagai and Oba's correction (Phys. Rev. B 89, 195205), and count from that method's own band edges. The ions beyond the cell are added, as a second vibration that a point charge displaces, to the relaxation energies, Huang–Rhys factors, light, barriers and cross-sections. Cross-sections follow Alkauskas, Yan and Van de Walle (Phys. Rev. B 90, 075202), on each method's anharmonic curves. All take HSE06's electron–phonon coupling with the bands within 26 meV of the edge, uncorrected for the cell's charge, and a point charge's Sommerfeld factor at HSE06's harmonic mean mass. That analysis is by our own code. There is no spin–orbit coupling, dispersion term, vibrational entropy or narrowing of the gap by vibrations.", "lab_check": {"result": "This kind missed most of the marks that were set before it was compared with measurements. Only its levels passed. The figures are HSE06's, mostly for Si, Ge and GaN, and no gate oxide or silicon nitride was checked.", "levels": "Passed in HSE06 and DD-r²SCAN, and missed in the other two. 55 of 57 were found, and missed by 0.13 eV on average (10% of the gap), and by up to 0.67. DD-r²SCAN's missed by 0.13, HISS's by 0.18 and r²SCAN's by 0.28. Differences within a host missed by 0.14 eV, which is 90% of their mean size, though those over 0.2 eV had the right sign in 93% of pairs. The only three in oxides (Ga₂O₃ and ZnO) were all about 0.4 eV too shallow (34 to 71% of their depth). HSE06's gaps of GaN and AlN are 8% too narrow, and the other hybrids' 5 to 16% too wide. Oxides' gaps may be further off.", "relaxation_energies": "Missed. 20 were too large by 0.17 eV on average (53% of the measured mean), as an offset and not a factor, and the other hybrids' were larger still. In GaN about 0.07 eV of that comes from how the measured ones are defined. Changes within a host were good to 28%, and those over 0.1 eV had the right sign in 96% of pairs. Ten phonon energies were 37% too low, largely as they leave out the ions beyond the cell.", "light": "Missed. All 16 energies were too low, by 0.45 eV on average (17%; DD-r²SCAN's missed by 12% and HISS's by 11%) and by up to 1.3 in ZnO, though changes over 0.2 eV within a host all had the right sign. Ten widths in GaN were within 11% on average, but their order was unreliable.", "cross_sections": "Missed badly. 30 of 44 got a value. The 16 that release under three times their relaxation energy were off by a median factor of 10, and by up to 10⁵. The other 14 were off by a median factor of about 6,000, and by up to 10¹⁰ or more, nearly all too low, as were all 7 at attractive centres.", "barriers": "Missed. The cross-sections' own had a value for only 11, which missed by 0.02 eV on average, or as much as their size. Of the 16 classical barriers on the curves, 8 were under 0.1 eV, and the rest were 0.12 to 2.3 eV. So a high barrier or a small cross-section here doesn't show that the real capture is slow."}, "known_error": "A random sample, of 69 levels of 25 defects, was repeated in HSE06 in a cell about twice as large, at one k-point. In gaps over 2 eV the levels moved by 0.3% of the gap on average, the relaxation energies by 1.5% of their mean and the barriers by 5% of theirs. In narrower gaps those were 1.3%, 7% and 27%, the last mostly in a few cases. Cross-sections typically moved under twofold, but at worst by over 10⁵ (in Ge). By the later, fuller set of those repeats, about one in nine distances between the minima, and one in seven Huang–Rhys factors, moved by 10% or more. Searching 26 crossings in all coordinates changed their barriers by about 20% of their mean, and lowered 5 by over 0.1 eV. In a small cell, VASP's HSE06 repeated 172 sums of the two relaxation energies to 0.3% of their mean in the wider gaps, and to 0.5% in the narrower. In one more it ended in another electronic state, and was 55% higher. A barrier that rests on an extended curve is rough. Searching 61 defects again, with three times the random moves, found a lower state at 7 of their 183 stable charges (4%).", "definitions": "Q is the mass-weighted distance along the straight line from the higher charge's minimum (x = 0) to the lower's (x = 1). A charge's relaxation energy is its energy at the other's structure above its own minimum. Its phonon energy is from the cell's curvature along Q about that minimum, and its Huang–Rhys factor counts the phonons in its relaxation. A barrier on the curves is the least classical energy at which the two states meet, with the carrier at its band's edge. Tunnelling or a crossing off the line can make a real activation energy far lower, and a repulsive centre's field adds to it. Marcus's is (released − λ)²/4λ, for the mean relaxation energy λ, where the two are within twofold. A capture is inverted if it releases more than the final charge's relaxation energy. Light's energies are vertical ones, between the level and that band's edge. They're given where they lie in the gap and both charges keep the carrier on the defect, and don't show that it glows. A width is at half height, for a Gaussian. It takes one vibration along the line for all those in the cell, and so is narrower than they would give wherever soft and stiff ones both take part. A cross-section is for direct capture by many phonons alone, into one final structure, and is the coefficient over √(3kT/m), with the density-of-states mass. It leaves out capture through excited or hydrogen-like states, other vibrations, Auger capture and light, so a real one can be far larger. The carrier is taken to be in its band, though many oxides trap holes by themselves. A host's atom between the sites, with an empty site beside it, has sometimes just swung aside by about 1 Å, with its bonds whole. A small v is a vacancy.", "notes_with_values_in_HSE06_unless_they_name_another_method": ["Some of these results are doubtful; see the notes after them."], "band_gap_eV": {"HSE06": 3.02, "DD-r²SCAN": 4.08, "HISS": 4.04, "r²SCAN": 1.79}, "level_above_valence_band_eV": {"HSE06": 1.41, "DD-r²SCAN": 2.1, "HISS": 2.01, "r²SCAN": 0.68}, "distance_between_the_minima_u½Å": {"HSE06": 3.77, "DD-r²SCAN": 3.88, "HISS": 3.88, "r²SCAN": 1.92}, "longest_move_of_an_atom_Å": {"HSE06": 0.2, "DD-r²SCAN": 0.2, "HISS": 0.21, "r²SCAN": 0.17}, "part_of_each_relaxation_energy_from_ions_beyond_the_cell_eV": 0.26, "states": [{"charge": -1, "net_spin_μB": 1, "structure_in_HSE06": "One Hf lies 0.52 Å from a 6-fold site of In, with 7 O at 1.98 to 2.42 Å. A 5-fold site of Ga is empty, 3.17 Å from the Hf.", "relaxation_energy_eV": {"HSE06": 0.89, "DD-r²SCAN": 1.19, "HISS": 1.3, "r²SCAN": 0.43}, "phonon_energy_meV": {"HSE06": 21, "DD-r²SCAN": 22, "HISS": 22, "r²SCAN": 20}, "Huang_Rhys_factor": {"HSE06": 34.0, "DD-r²SCAN": 47.0, "HISS": 50.0, "r²SCAN": 12.0}}, {"charge": -2, "net_spin_μB": 0, "structure_in_HSE06": "One Hf lies 0.53 Å from a 6-fold site of In, with 7 O at 1.97 to 2.43 Å. A 5-fold site of Ga is empty, 3.17 Å from the Hf.", "relaxation_energy_eV": {"HSE06": 1.29, "DD-r²SCAN": 1.4, "HISS": 1.49, "r²SCAN": 0.48}, "phonon_energy_meV": {"HSE06": 28, "DD-r²SCAN": 29, "HISS": 30, "r²SCAN": 23}, "Huang_Rhys_factor": {"HSE06": 40.0, "DD-r²SCAN": 43.0, "HISS": 44.0, "r²SCAN": 13.0}}], "electron_capture": {"reaction": "Hf_In–v_Ga(-1) + e⁻ → Hf_In–v_Ga(-2)", "centre": "repulsive", "energy_released_eV": {"HSE06": 1.61, "DD-r²SCAN": 1.98, "HISS": 2.03, "r²SCAN": 1.11}, "barrier_on_the_curves_eV": {"HSE06": 0.02, "DD-r²SCAN": 0.06, "HISS": 0.05}, "Marcus's_barrier_eV": {"HSE06": 0.06, "DD-r²SCAN": 0.09, "HISS": 0.07, "r²SCAN": 0.24}, "emitted_light_eV": {"HSE06": 0.31, "DD-r²SCAN": 0.58, "HISS": 0.54, "r²SCAN": 0.63}, "its_width_at_0_K_eV": {"r²SCAN": 0.36}, "absorbed_light_that_frees_the_carrier_eV": {"HSE06": 2.49, "DD-r²SCAN": 3.17, "HISS": 3.33, "r²SCAN": 1.53}, "doubts_on_the_cross_section": "In HSE06 the curves cross close to the minimum at which the coupling was taken, where a coupling that is linear in the move vanishes, so the cross-section may be off tenfold or more, mostly by being too small. With the coupling at Hf_In–v_Ga(-2) instead, HSE06 gives 1.1e-18 cm², though that coupling may be another orbital's.", "direct_multiphonon_cross_section_at_300_K_cm²": {"HSE06": 1.3e-17, "DD-r²SCAN": 8.2e-18, "HISS": 9e-18, "r²SCAN": 8.7e-19}, "its_range_among_the_hybrids_in_decades": 0.2, "in_HSE06": {"coupling_eV_per_u½Å": 0.04, "coupling_taken_at": "Hf_In–v_Ga(-1)", "Sommerfeld_factor_at_300_K": 0.041, "coefficient_at_300_K_cm³_per_s": 3e-10, "cross_section_cm²": {"150 K": 3.6e-18, "450 K": 2.1e-17}, "its_activation_energy_near_300_K_eV": 0.04}}, "hole_capture": {"reaction": "Hf_In–v_Ga(-2) + h⁺ → Hf_In–v_Ga(-1)", "centre": "attractive", "energy_released_eV": {"HSE06": 1.41, "DD-r²SCAN": 2.1, "HISS": 2.01, "r²SCAN": 0.68}, "barrier_rests_on_an_extended_curve_in": "HSE06, DD-r²SCAN, HISS and r²SCAN", "barrier_on_the_curves_eV": {"HSE06": 0.05, "r²SCAN": 0.05}, "Marcus's_barrier_eV": {"HSE06": 0.02, "DD-r²SCAN": 0.12, "HISS": 0.07, "r²SCAN": 0.03}, "emitted_light_eV": {"HSE06": 0.53, "DD-r²SCAN": 0.91, "HISS": 0.71, "r²SCAN": 0.26}, "its_width_at_0_K_eV": {"DD-r²SCAN": 0.44, "HISS": 0.48}, "absorbed_light_that_frees_the_carrier_eV": {"HSE06": 2.71, "DD-r²SCAN": 3.5, "HISS": 3.5, "r²SCAN": 1.16}, "doubts_on_the_cross_section": "A value over 2.1e-14 cm² passes what s-wave scattering allows at 300 K, so it only shows that the capture is very fast.", "direct_multiphonon_cross_section_at_300_K_cm²": {"HSE06": 4.8e-14, "DD-r²SCAN": 2.7e-16, "HISS": 4.8e-15, "r²SCAN": 2.3e-14}, "its_range_among_the_hybrids_in_decades": 2.2, "in_HSE06": {"coupling_eV_per_u½Å": 0.0091, "coupling_taken_at": "Hf_In–v_Ga(-1)", "Sommerfeld_factor_at_300_K": 35.0, "coefficient_at_300_K_cm³_per_s": 3.9e-07, "cross_section_cm²": {"150 K": 6.9e-14, "450 K": 4e-14}, "its_activation_energy_near_300_K_eV": -0.01}}, "agreement_between_methods": {"the_level_lies": {"in the gap's lower half": "HSE06, HISS and r²SCAN", "in the gap's upper half": "DD-r²SCAN"}, "the_lower_barrier_on_the_curves_is": {"neither, within 0.05 eV or both too high": "HSE06", "the electron's": "DD-r²SCAN and HISS", "the hole's": "r²SCAN"}, "the_electron's_capture_is": {"inverted": "HSE06, DD-r²SCAN, HISS and r²SCAN"}, "the_hole's_capture_is": {"inverted": "HSE06, DD-r²SCAN, HISS and r²SCAN"}, "range_of_λ_among_the_hybrids_as_percent_of_its_mean": 24}, "atoms_in_HSE06": {"orbital_that_takes_the_carrier": "By Löwdin's projections at x = 0.5 and one k-point, which can make like atoms differ, it has 75% on O3 (mostly p), and 2% on the half of the atoms that is furthest from the defect.", "bonds_and_near_distances_that_change_most_Å_from_-1_to_-2": ["Ga1–O3 2.169 → 1.877", "O9–O1 4.485 → 4.664", "O9–O5 3.527 → 3.673", "Ga1–O13 1.930 → 2.055", "O3–O1 3.202 → 3.318", "O15–Ga2 2.284 → 2.391", "O16–In1 2.265 → 2.370", "O3–Zn3 1.964 → 1.876", "O3–Zn2 1.964 → 1.879"], "shortest_distances_between_a_vacancy's_neighbours_Å": ["O–O 2.78 → 2.80 (2.85 in the perfect crystal)", "O–O 2.88 → 2.94 (2.61 in the perfect crystal)", "O–O 3.04 → 3.15 (2.72 in the perfect crystal)", "O–O 3.20 → 3.32 (2.91 in the perfect crystal)", "O–O 3.26 → 3.28 (2.85 in the perfect crystal)", "O–O 3.53 → 3.67 (2.72 in the perfect crystal)"], "columns": "atom | place at x = 0, in Å from the defect's middle | move to x = 1, in Å | moments at x = 0 and 1, in μB | Bader charges likewise", "about_those_places": "The cell is periodic, and some of these atoms lie nearer to each other, or to the defect's middle, by their images in the next cell than by these places."}, "curves_in_HSE06": {"columns": "x | Q in u½Å | the cell's energy in eV above its own minimum, of Hf_In–v_Ga(-1) | of Hf_In–v_Ga(-2). Brackets mark a point that the curve leaves out, as one charge's electrons are changing their state there or before it, and a dash one that wasn't obtained.", "points": ["-1.86 | -7.00 | 2.622 | (6.200)", "-1.38 | -5.21 | 1.414 | 4.580", "-0.91 | -3.42 | 0.601 | 3.161", "-0.43 | -1.62 | 0.136 | 1.935", "0.00 | 0.00 | 0.000 | 1.032", "0.25 | 0.94 | 0.047 | 0.615", "0.50 | 1.88 | 0.188 | 0.291", "0.75 | 2.82 | 0.423 | 0.078", "1.00 | 3.77 | (0.626) | 0.000", "1.34 | 5.05 | (0.854) | 0.173", "1.62 | 6.11 | (1.339) | 0.636", "1.89 | 7.12 | (2.163) | 1.442", "2.15 | 8.09 | (3.387) | 2.652"]}, "host_crystal": {"primitive_cell_Å": ["6.6346 0.0248 0.0275", "-1.6479 2.8543 0.0000", "1.6985 0.9806 8.6074"], "supercell_matrix": [[-2, -3, 1], [0, 3, -1], [-1, -3, -1]], "nearest_image_Å": 13.2, "means_over_directions_in_r²SCAN": {"optical_permittivity": 4.05, "static_permittivity": 11.9, "mean_longitudinal_optical_phonon_meV": 70}, "masses_of_one_band_and_valley_in_HSE06": {"electron": {"density_of_states": 0.25, "harmonic_mean": 0.25}, "hole": {"density_of_states": 2.1, "harmonic_mean": 1.7}}}, "notes_on_the_results": {"notes_with_values_in_HSE06_unless_they_name_another_method": ["When the lowest Hf_In–v_Ga(-2) was given a hole, it relaxed to a state 0.11 eV above the lowest Hf_In–v_Ga(-1).", "In HSE06 the carrier changes its orbital on the defect between the minima. The curves keep to one orbital, so barriers beyond that change are less sure."]}, "run_times": ["HSE06 relaxation and search for lower electronic states in our DFT code, 4 runs (167 atoms): 24 to 45 s each on one H100.", "HSE06 in our DFT code: both charges' relaxations, the points of both curves, and the searches for lower electronic states (167 atoms): 264 s on one H100.", "HSE06 relaxation of the perfect supercell, and band edges in the primitive cell, in our DFT code (168 atoms): 20 s on one H200.", "HSE06 electron–phonon couplings with the band edges in our DFT code (167 atoms): 174 s on one H100.", "DD-r²SCAN in our DFT code: both charges' relaxations, the points of both curves, and the searches for lower electronic states (167 atoms): 341 s on one H100.", "DD-r²SCAN relaxation of the perfect supercell, and band edges in the primitive cell, in our DFT code (168 atoms): 27 s on one H200.", "HISS in our DFT code: both charges' relaxations, the points of both curves, and the searches for lower electronic states (167 atoms): 365 s on one H100.", "HISS relaxation of the perfect supercell, and band edges in the primitive cell, in our DFT code (168 atoms): 41 s on one H200.", "r²SCAN in our DFT code: both charges' relaxations, the points of both curves, and the searches for lower electronic states (167 atoms): 1,625 s on 32 vCPUs (AMD EPYC 9755).", "r²SCAN relaxation of the perfect supercell, and band edges in the primitive cell, in our DFT code (168 atoms): 18 s on 32 vCPUs (AMD EPYC)."]}